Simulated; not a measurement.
{"formula": "Mg3Rh2", "space_group": "P4/mbm", "property": "plasma frequency and Fermi velocity", "method": {"name": "r²SCAN", "program": "The DFT code and BoltzTraP2 26.3.1", "known_error": "In our tests on 28 metals, its plasma frequencies missed the measured ones by 13% in the median and were mostly too high, most of all in the magnets Fe and FeSn, at 1.7 and 2.6 times the measured."}, "notes": ["BoltzTraP2 interpolated the bands from 1980 irreducible k-points. The sums over the Fermi surface are at 300 K, without spin–orbit coupling. The plasma frequency is Drude's, unscreened. All electrons are taken to have one mean free path λ, which isn't calculated. Correlations that make electrons heavier are left out."], "values": {"plasma_frequency_eV": 2.66, "rms_fermi_velocity_1e5_m_per_s": 4.8, "resistivity_times_mean_free_path_1e-16_ohm_m2": 37.9, "lowest_plasma_frequency_eV": 1.9, "highest_plasma_frequency_eV": 3.75, "resistivity_times_mean_free_path_along_best_axis_1e-16_ohm_m2": 20.4, "resistivity_times_mean_free_path_along_worst_axis_1e-16_ohm_m2": 66.1}, "structure": {"cell": {"a": 6.813, "c": 3.6}, "sites": [["Mg", "2a", 0, 0, 0], ["Mg", "4h", 0.1579, 0.6579, 0.5], ["Rh", "4g", 0.3599, 0.8599, 0]], "relaxed_in": "r²SCAN", "starting_structure": "a calculated one from the Alexandria database"}, "ground_state": {"method": "r²SCAN", "program": "dft", "energy_above_hull_meV_per_atom": 52, "magnetic_order": "none"}, "notes_on_the_results": {"notes": ["The plasma frequency is 1.90 eV in the ab plane and 3.75 along c, with a root mean square of 2.66. On their own k-mesh, these sums have 0.20 states per eV and atom at the Fermi level.", "The resistivity times λ is 66.1 × 10⁻¹⁶ Ω m² in the ab plane and 20.4 along c, with a harmonic mean of 37.9.", "The remaining notes are on the crystal's structure and ground state.", "The crystal lies 52 meV per atom above another structure of this formula, one built by analogy with a form of Rh₂Pt₃, in space group I4/mmm."]}, "run_times": {"this_property": ["r²SCAN single point with band energies (10 atoms, 252 k-points, bands at 60 k-points): 12 s on 4 vCPUs (AMD EPYC).", "r²SCAN single point with band energies, 9 runs (10 atoms, 252 k-points): from 7 s (bands at 130 k-points) to 20 s (bands at 990 k-points) on 16 vCPUs (AMD EPYC), summing to 1.9 min.", "BoltzTraP2, band interpolation and Boltzmann transport, 5 runs (10 atoms, 8 bands): from 4 s (60 irreducible k-points) to 38 s (1,980 irreducible k-points) on 4 vCPUs (AMD EPYC), summing to 59 s.", "Together these used 36 vCPU-minutes."]}}